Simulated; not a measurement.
{"formula": "RbK5I6", "space_group": "C2/m", "property": "spin–orbit splittings at the band edges", "method": {"name": "r²SCAN with spin–orbit coupling", "program": "dft", "known_error": "In our tests on 11 semiconductors with no atom heavier than tellurium, r²SCAN's split-off energies were typically 5% under the measured ones (in Carrier and Wei, arXiv:cond-mat/0403409), while its gaps are usually too narrow, and its spin splittings have had only one test against measurement (Sakano et al., arXiv:1205.3005)."}, "notes": ["The bands, and so the gap, were made self-consistent with spin–orbit coupling, with no atom moved.", "The crystal has an inversion, which with time reversal keeps every level twofold, so no band's spins are split.", "The remaining notes are on the crystal's structure and ground state.", "The gap of a halide in r²SCAN+rVV10 is typically 25 to 35% too narrow, by our tests.", "With spin–orbit coupling a gap in r²SCAN+rVV10 is usually too narrow, so it needn't be nearer the real one than the gap without."], "structure": {"cell": {"a": 8.644, "b": 14.969, "c": 8.642, "beta": 109.49}, "sites": [["Rb", "2a", 0, 0, 0], ["K", "2d", 0, 0.5, 0.5], ["K", "4g", 0, 0.3327, 0], ["K", "4h", 0, 0.1646, 0.5], ["I", "4i", 0.256, 0, 0.7467], ["I", "8j", 0.2449, 0.3299, 0.7457]], "relaxed_in": "r²SCAN+rVV10", "starting_structure": "a calculated one from the Alexandria database"}, "values": {"r²SCAN_gap_without_the_coupling_eV": 4.64, "r²SCAN_gap_with_the_coupling_eV": 4.33, "valence_top_at": "Γ", "conduction_bottom_at": "Γ", "valence_spin_splitting_meV": 0, "valence_spin_splitting_coefficient_α_eV_Å": 0, "conduction_spin_splitting_meV": 0, "conduction_spin_splitting_coefficient_α_eV_Å": 0}, "ground_state": {"method": "r²SCAN+rVV10", "program": "dft", "energy_above_hull_meV_per_atom": 1, "magnetic_order": "none"}, "notes_on_the_results": {"notes": ["Without the coupling, the valence edge at Γ has three levels within 3.8 meV. With it, the second pair of levels there lies 2.0 meV lower than the first, and the third 385 meV lower. The closest fit to one threefold level has a split-off energy of 384 meV. That doesn't count as a value, since without the coupling another level lies 353 meV lower, and the coupling here may be strong enough to mingle the two.", "Without the coupling, the conduction edge isn't a threefold level that lies clear of the other bands, so it gets no split-off energy."]}, "run_times": {"this_property": ["r²SCAN single point (12 atoms, 3×3×3 k-mesh): 18 s on 4 vCPUs (Intel Xeon).", "r²SCAN single point (12 atoms, 100 k-points): 18 s on 16 vCPUs (Intel Xeon).", "r²SCAN single point with band energies (12 atoms, 3×3×3 k-mesh, bands at 75 k-points): 16 s on 16 vCPUs (Intel Xeon).", "r²SCAN single point with band energies (12 atoms, 3×3×3 k-mesh, bands at 5 k-points): 19 s on 4 vCPUs (Intel Xeon).", "r²SCAN+SOC single point with band energies (12 atoms, 3×3×3 k-mesh, with a search for the band edges over many further k-points): 23 s on 16 vCPUs (Intel Xeon).", "Together these used 18 vCPU-minutes."]}}